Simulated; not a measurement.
{"formula": "AgIn2AsS2", "space_group": "I-4m2", "property": "point defect", "of": {"defect": "Mn on In's site"}, "method": {"name": "DD-RSH-CAM supercell at one k-point, with the atoms held where r²SCAN+rVV10 left them after a search in PBEsol, and corrected for its size", "program": "VASP 6.6.1, with our DFT code for the band gap and the permittivities, our DFT code for the step to the valence-band top, and pydefect 0.10.1 for the correction", "known_error": "Only four levels of V to Ni in semiconductors were checked, which were 0.5 eV from measured ones on average and up to 1.2. Any check of this hybrid's levels against measurement, here or in the notes, used r²SCAN's step from the supercell's highest filled level to the valence-band top. None was repeated with the hybrid's own step, which is used here. That step is calculated in our DFT code, and is taken to be the same in VASP."}, "notes": ["Those differ slightly, which adds to the error of any difference between the runs, and can by itself fail a check.", "Where Mn has a partly filled d or f shell, its levels are less sure, since its structures and spins come from semilocal functionals, and a hybrid too can misplace such a shell.", "Only the nearest neighbours are listed, so longer bonds may be left out.", "The remaining notes are on the crystal's structure and ground state.", "r²SCAN+rVV10 puts Cu's and Ag's filled d levels too high, so such a compound's gap is typically 0.6 to 1.1 eV too narrow, and can close."], "caution": "Some of these results are doubtful; see the notes after them.", "values": {"host_band_gap_eV": 0.99, "stable_charges": [0, -1], "transition_levels": [{"charges": "0/-1", "above_valence_band_eV": 0.22, "below_conduction_band_eV": 0.78}]}, "structure": {"cell": {"a": 4.153, "c": 17.762}, "sites": [["Ag", "2a", 0, 0, 0], ["In", "4e", 0, 0, 0.3378], ["As", "2c", 0, 0.5, 0.25], ["S", "4f", 0, 0.5, 0.5826]], "relaxed_in": "r²SCAN+rVV10", "starting_structure": "a calculated one, made by putting other elements into a structure from the Materials Project or the Crystallography Open Database and relaxing it with the learned potential PET-OMat"}, "ground_state": {"method": "r²SCAN+rVV10", "program": "our DFT code", "energy_above_hull_meV_per_atom": 54, "magnetic_order": "none"}, "notes_on_the_results": {"notes": ["Charges from +4 to −4 were calculated, in a supercell of 54 atoms whose images lie 12.5 Å apart. There, at one mean-value k-point, away from Γ, VASP relaxed 50 defect structures with PBEsol, and then, with r²SCAN+rVV10, the best at each charge that the defect held. A relaxation stops, often at its first step in the second functional, once it is predicted to gain under 4 meV more in the first or 8 meV in the second, and that gain is counted. One that runs out of steps may have up to 50 meV left. The size correction (after Kumagai and Oba) uses a static permittivity of 9.9 to 12.2 by axis, from our DFT code's perturbation theory with r²SCAN. That functional gives this crystal a direct gap of only 0.28 eV, so the permittivity is a rough one, from a coarse k-mesh that avoids the points of high symmetry.", "VASP then ran DD-RSH-CAM on four of the defect's structures and on the perfect cell, with the atoms held. Those are the states that were stable in r²SCAN or might become so, with any other spin that lay lowest in PBEsol but that neither of the two could hold, and the hybrid hasn't tested any other charge. The valence-band top is the perfect cell's highest level, moved by DD-RSH-CAM's own step from its k-point to the true top, and the gap of 1.0 eV is DD-RSH-CAM's by our DFT code. The step from the perfect cell's highest filled level to the valence-band top is 0.25 eV, by two DD-RSH-CAM runs in our DFT code on r²SCAN+rVV10's structures: the perfect supercell at its one k-point, and the crystal's own cell on a k-mesh. Having only one k-point shifts that level, usually downwards through the exact exchange, and counting the step from it cancels that error. DD-RSH-CAM's share of exact exchange falls from 100% at short range to 11% at long range, which is the inverse of the crystal's electronic permittivity, and is half way between at 0.4 Å.", "As the Fermi level rises through the gap, the defect's charge goes from 0 to −1. (0/−1) lies 0.22 eV above the valence-band top and 0.78 eV below the conduction-band bottom. No positive state was found to be stable in the gap.", "Counting from the valence-band top, the study from r²SCAN+rVV10's energies, in HSE06's gap of 0.8 eV, has (0/−1) at 0.53 eV. That puts (0/−1) 0.26 eV below HSE06's conduction-band bottom.", "At a charge of 0, with four unpaired electrons and 87% of the atoms' spin on one Mn, it has 2 S at 2.33 Å and 2 As at 2.50 to 2.52 Å, where In had 2 S at 2.51 Å and 2 As at 2.60 Å. At a charge of −1, with five unpaired electrons and 97% of the atoms' spin on one Mn, it has 2 S at 2.37 Å and 2 As at 2.55 Å, where In had 2 S at 2.51 Å and 2 As at 2.60 Å.", "In DD-RSH-CAM some of the charge is in a band at a charge of +2 and −3, so those are left out.", "At a charge of 0, DD-RSH-CAM leaves a force of 1.0 eV/Å, net of any in the perfect cell, on an atom, so that state might gain up to some tenths of an eV by relaxing."]}, "run_times": {"this_property": ["Our DFT code, r²SCAN DFPT permittivity and Born charges with their ground state (6 atoms, 243 k-points, 1,125-point k-mesh for the density and further k-points of its own for the field's response): 31 s on 16 vCPUs (AMD EPYC).", "Our DFT code, RPA@r²SCAN dielectric matrix at one q-point with its ground state (6 atoms, 9 k-points, 639 empty bands, 150 eV screening cutoff): 17 s on 16 vCPUs (AMD EPYC).", "Our DFT code, DD-RSH-CAM single point, 2 runs (6 atoms, 147 k-points): 51 to 62 s each on 16 vCPUs (AMD EPYC).", "Our DFT code, DD-RSH-CAM's screened stand-in single point with band energies (6 atoms, 147 k-points, bands at 3 k-points): 1.8 min on 16 vCPUs (AMD EPYC).", "Our DFT code, r²SCAN single point, 2 runs (6 atoms): 6 s (64 k-points) and 10 s (243 k-points) on 4 vCPUs (Intel Xeon).", "Our DFT code, r²SCAN single point with band energies, 3 runs (6 atoms, 144 k-points): from 9 s (bands at 3 k-points) to 32 s (bands at 87 k-points) on 4 vCPUs, summing to 57 s.", "Our DFT code, HSE06 single point, 2 runs (6 atoms, 147 k-points): 35 to 60 s each on 16 vCPUs (AMD EPYC).", "Our DFT code, HSE06 single point with band energies (6 atoms, 147 k-points, bands at 3 k-points): 84 s on 16 vCPUs (AMD EPYC).", "Our DFT code, r²SCAN single point with band energies (6 atoms, 147 k-points, bands at 4 k-points): 7 s on 4 vCPUs (AMD EPYC).", "Our DFT code, r²SCAN DFPT permittivity and Born charges with their ground state (6 atoms, 64 k-points): 3.4 min on 4 vCPUs (AMD EPYC).", "Our DFT code, r²SCAN DFPT Γ-point phonons with their ground state (6 atoms, 64 k-points): 12 min on 4 vCPUs (AMD EPYC).", "pydefect, finite-size charge corrections, 56 runs: 2 to 3 s each on 4 vCPUs (AMD EPYC), summing to 2.1 min.", "Our DFT code, DD-RSH-CAM single point of the perfect supercell for the step to the valence-band top (54 atoms, 1 k-point): 44 s on 16 vCPUs (Intel Xeon).", "Our DFT code, DD-RSH-CAM single point with band edges for the step to the valence-band top (6 atoms, 108 k-points): 43 s on 16 vCPUs (Intel Xeon).", "Its runs, timed or not, include those on the perfect crystal, and the semilocal search for the defect's structures."]}}